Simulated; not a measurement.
{"film": "amorphous In–Ga–Zn oxide (In:Ga:Zn = 1:1:2)", "defect": "one H in an oxygen vacancy", "method": "Plane-wave PAW DFT in VASP 6.6.1, with the potentials In_d, Ga_d_GW, Zn, O and H, at 450 eV, in a periodic amorphous cell of about 72 metal atoms, made self-consistent at the one k-point (¼, ¼, ¼). Each run begins with a rough one in PBEsol, which in a charged cell gives a BRMIX warning, as it starts from neutral atoms. Every run is a single point at a structure that r²SCAN relaxed in our DFT code, in a cell that a learned potential had quenched. A defect's structure is a minimum from a search about one site. It needn't be the lowest there, nor its charge the stable one. The cell has one defect for about 100 O, and a uniform background cancels any charge. Its O are matched to the perfect film's by the least movement, which also names any vacant site, and a distance from the defect is from the nearest of that site and its H. r²SCAN and LAK are meta-GGAs, and HSE06 is a screened hybrid. A hyperfine coupling, as ESR or ENDOR sees it, is between the cell's one unpaired electron and a nucleus, with the atoms at rest, scalar relativity and no spin–orbit coupling. It has an isotropic (Fermi contact) part and a dipolar one, and its principal values include both. The core's polarisation is included for O, and left out for the metals. The nuclear g-factors are 5.586 for ¹H, −0.758 for ¹⁷O, 1.231 for ¹¹⁵In, 1.344 for ⁶⁹Ga and 0.350 for ⁶⁷Zn, from PySCF's table. An atom's spin is that within its own sphere, so the atoms' spins add up to less than one, and H's small sphere holds only about 37% of a neutral H atom's. The spread is the share of the atoms over which the spin lies, by the participation ratio of their spins' sizes. The pattern's standard deviation is that in field of all the ESR lines together, resolved splittings included, from the couplings of all the cell's In, Ga and H, taken as those isotopes, over all directions, at a g of 2 and in a much greater field. It isn't one line's width, and where one nucleus gives most of it, ESR may see separate lines. In, Ga and Zn count as bonded to O within 2.65, 2.35 and 2.5 Å, and to H within 2.45, 2.2 and 2.25, and H to O within 1.3.", "film's_making": "The film is modelled by 8 cubic, periodic and stoichiometric cells of 162 atoms, with no surface and no hydrogen of their own. A learned potential cooled each from a melt, at 30 K/ps from 1,900 to 700 K, at no pressure. Most compositions were cooled more slowly, but those like this one then tend to crystallise. r²SCAN relaxed the cells to zero pressure, though a cube keeps a shear stress of about 1 GPa, and aged them: it put a vacancy (neutral, and +2) or a proton at each O, or a hydride beside each metal atom, relaxed, undid that and relaxed again, and kept any form that was over 0.04 eV lower with no O–O or metal–metal bond. A wider search can still find lower ones. A sputtered or ALD film isn't made so, and its structure may differ.", "known_errors": "Such a form is almost never the stable one, and many sites have none. Of about 2,100, 99% lay over the mean of the two neighbouring charges in HSE06, and a neutral H atom by 1.7 to 3.2 eV. In eight small radicals in r²SCAN, each element's largest principal values were on average within 3% of those of PySCF with all electrons. In another, whose spin lies in a p orbital of O, r²SCAN's isotropic part there was 50% too large, and HSE06's 4%. At a Zn with spin in its d shell, the core's term that is left out can exceed the isotropic coupling. In six defects' cells in r²SCAN, four k-points moved the largest isotropic coupling by at most 3%, though in three the gap closed, so a larger cell, which wasn't tried, might not hold the electron so. LAK's and HSE06's values are at r²SCAN's structure, and would differ at their own. No second code has repeated a film.", "lab_check": "Against the largest principal values at ten nuclei, of interstitial Zn in ZnSe, H in CaF₂, muonium in MgO and the radicals ZnH, GaO and InO, HSE06's median miss was 5%, with eight within 30%, which passes our bars of 15% and three quarters. r²SCAN's was 5%, and LAK's 6%. But the only Ga and In among them, in GaO and InO, were 46 and 68% too small in HSE06, 30 and 44% in r²SCAN, and 10 and 12% in LAK. We found no measured coupling of a vacancy, or in a film.", "series": "Hyperfine couplings: single H atoms in oxygen vacancies in amorphous In–Ga–Zn oxide (In:Ga:Zn = 1:1:2)", "cell": {"name": "cell 1, site 73", "atoms_with_no_defect": "In18 Ga18 Zn36 O90", "side_Å": 12.81, "film's_density_g/cm³": 5.67}, "charge": "0", "hydrogen_is": "H on metal", "metals_about_the_vacant_site_in_the_perfect_film": "In2Zn2", "atoms_within_4_Å_of_the_defect_or_described_below,_by_their_numbers_in_this_cell,_xyz_in_Å": "the vacant site: -0.76 -1.13 0.00; H 161: 0.00 0.00 0.00; Zn 65: 1.33 -1.12 0.59; In 16: -0.87 1.55 0.60; In 11: -1.90 -1.99 -1.31; Zn 56: -1.11 -2.09 1.77; O 81: -1.47 -0.20 2.17; O 142: 0.58 -2.84 1.36; O 159: 2.06 0.40 1.51; O 133: -1.10 1.74 -1.61; O 150: 2.44 -1.38 -0.94; Zn 55: -0.52 0.63 -3.02; Zn 59: 2.40 1.99 0.39; O 156: -1.09 -1.26 -3.13; O 74: -2.94 -2.63 1.95; O 102: -0.69 -3.86 -1.90; O 158: 0.87 3.24 0.63; O 103: -3.40 -0.33 -2.05; Zn 52: -3.32 -0.71 2.43; In 1: 0.37 -4.52 -0.08; O 100: -0.85 2.52 2.49; O 83: -2.96 2.24 0.32; O 82: 2.90 1.84 -1.46; O 97: -3.57 -3.24 -1.41; Zn 41: -3.11 1.65 -1.61; Zn 40: -0.92 0.96 3.65; Zn 36: -4.13 -3.03 0.48; Zn 47: 3.68 0.05 -1.34; In 0: -2.92 -0.87 -4.25", "about_this_form": ["A wider search in r²SCAN has since found a lower form at this site and charge."], "electrons": "one more than O²⁻, OH⁻, H⁻ and H₂ need", "spin's_spread": {"r²SCAN": 0.029, "LAK": 0.028, "HSE06": 0.025}, "atom_with_the_most_spin_in_its_sphere": {"r²SCAN": "In 11", "LAK": "In 11", "HSE06": "In 11"}, "nuclei,_which_are_any_H_and_the_atoms_with_the_most_spin_or_contact_density": [{"nucleus": "¹H of atom 161", "neighbours_(and_how_many_O_each_metal_has)": "Zn at 1.83 Å (3 O), In at 1.88 Å (5 O); nearest O at 2.58 and 2.62 Å", "spin_in_s,_p_and_d": {"r²SCAN": "0.016 0.001 0.000", "LAK": "0.016 0.001 0.000", "HSE06": "0.014 0.001 0.000"}, "isotropic_coupling_MHz": {"r²SCAN": 63.4, "LAK": 63.6, "HSE06": 53.6}, "principal_values_MHz": {"r²SCAN": [59.9, 61.0, 69.3], "LAK": [60.1, 61.3, 69.3], "HSE06": [49.8, 50.9, 60.0]}}, {"nucleus": "¹¹⁵In of atom 11", "neighbours": "O at 2.09, 2.11, 2.30 and 2.37 Å; nearest metal Zn at 3.02 Å", "from_the_defect_Å": 1.94, "in_the_perfect_film": "O at 2.04, 2.07, 2.09, 2.24 and 2.25 Å; nearest metal Zn at 2.98 Å", "moved_from_there_Å": 0.2, "spin_in_s,_p_and_d": {"r²SCAN": "0.185 0.113 -0.003", "LAK": "0.196 0.119 -0.007", "HSE06": "0.212 0.110 0.001"}, "isotropic_coupling_MHz": {"r²SCAN": 5841, "LAK": 6096, "HSE06": 6020}, "principal_values_MHz": {"r²SCAN": [5730, 5733, 6060], "LAK": [5977, 5980, 6331], "HSE06": [5905, 5907, 6248]}}, {"nucleus": "¹⁷O of atom 97", "neighbours_(and_how_many_O_each_metal_has)": "Ga at 1.87 Å (4 O), Zn at 1.99 Å (4 O), In at 2.09 Å (4 O), Zn at 2.28 Å (5 O)", "from_the_defect_Å": 3.78, "in_the_perfect_film": "Ga at 1.89 Å (4 O), Zn at 1.99 Å (4 O), In at 2.07 Å (5 O), Zn at 2.29 Å (5 O)", "moved_from_there_Å": 0.04, "spin_in_s,_p_and_d": {"r²SCAN": "0.004 0.047 0.000", "LAK": "0.004 0.048 0.000", "HSE06": "0.005 0.048 0.000"}, "isotropic_coupling_MHz": {"r²SCAN": -38.8, "LAK": -39.9, "HSE06": -41.9}, "principal_values_MHz": {"r²SCAN": [-29.2, -29.5, -57.7], "LAK": [-30.8, -31.1, -57.7], "HSE06": [-32.0, -32.3, -61.4]}}, {"nucleus": "¹⁷O of atom 102", "neighbours_(and_how_many_O_each_metal_has)": "Ga at 1.91 Å (4 O), Zn at 2.00 Å (4 O), In at 2.20 Å (6 O), In at 2.30 Å (4 O)", "from_the_defect_Å": 3.32, "in_the_perfect_film": "Ga at 1.90 Å (4 O), Zn at 2.02 Å (4 O), In at 2.23 Å (6 O), In at 2.25 Å (5 O)", "moved_from_there_Å": 0.08, "spin_in_s,_p_and_d": {"r²SCAN": "0.005 0.039 0.000", "LAK": "0.005 0.041 0.000", "HSE06": "0.006 0.037 0.000"}, "isotropic_coupling_MHz": {"r²SCAN": -47.5, "LAK": -48.2, "HSE06": -48.6}, "principal_values_MHz": {"r²SCAN": [-39.8, -39.9, -62.9], "LAK": [-40.7, -40.7, -63.2], "HSE06": [-40.9, -41.1, -63.9]}}, {"nucleus": "⁶⁷Zn of atom 56", "neighbours": "O at 1.89, 1.92 and 1.97 Å; nearest metal Zn at 2.69 Å", "from_the_defect_Å": 2.05, "in_the_perfect_film": "O at 1.93, 1.94, 2.00 and 2.07 Å; nearest metal Zn at 2.78 Å", "moved_from_there_Å": 0.15, "spin_in_s,_p_and_d": {"r²SCAN": "-0.002 0.007 0.015", "LAK": "-0.004 0.006 0.016", "HSE06": "-0.001 0.008 0.012"}, "isotropic_coupling_MHz": {"r²SCAN": -11.6, "LAK": -17.7, "HSE06": -7.3}, "principal_values_MHz": {"r²SCAN": [-5.2, -13.2, -16.3], "LAK": [-10.9, -19.5, -22.7], "HSE06": [-1.1, -9.0, -11.7]}}, {"nucleus": "¹¹⁵In of atom 16", "neighbours": "O at 2.13, 2.22, 2.24, 2.42 and 2.43 Å; H at 1.88 Å; nearest metal Zn at 3.10 Å", "from_the_defect_Å": 1.88, "in_the_perfect_film": "O at 2.10, 2.16, 2.17, 2.18 and 2.25 Å; nearest metal Zn at 3.02 Å", "moved_from_there_Å": 0.68, "spin_in_s,_p_and_d": {"r²SCAN": "0.008 0.007 0.002", "LAK": "0.008 0.007 0.002", "HSE06": "0.008 0.006 0.002"}, "isotropic_coupling_MHz": {"r²SCAN": 242, "LAK": 226, "HSE06": 228}, "principal_values_MHz": {"r²SCAN": [234, 234, 259], "LAK": [217, 218, 243], "HSE06": [220, 220, 244]}}, {"nucleus": "¹¹⁵In of atom 0", "neighbours": "O at 2.07, 2.14, 2.18, 2.22, 2.31 and 2.32 Å; nearest metal Zn at 2.99 Å", "from_the_defect_Å": 4.77, "in_the_perfect_film": "O at 2.06, 2.17, 2.18, 2.22, 2.25 and 2.30 Å; nearest metal Zn at 3.00 Å", "moved_from_there_Å": 0.06, "spin_in_s,_p_and_d": {"r²SCAN": "0.002 0.000 0.000", "LAK": "0.002 0.000 0.000", "HSE06": "0.002 0.000 0.000"}, "isotropic_coupling_MHz": {"r²SCAN": 60.4, "LAK": 47.1, "HSE06": 53.1}, "principal_values_MHz": {"r²SCAN": [59.8, 60.0, 61.4], "LAK": [46.4, 46.9, 47.9], "HSE06": [52.4, 52.5, 54.2]}}], "ESR_pattern's_standard_deviation_mT": {"whole": {"r²SCAN": 600.1, "LAK": 626.2, "HSE06": 618.4}, "without_the_nucleus_that_adds_most": {"r²SCAN": 26.0, "LAK": 24.0, "HSE06": 24.3}}, "run_times": ["r²SCAN single point with spin, and hyperfine couplings, in VASP (162 atoms): 1,651 s on 16 vCPUs (Intel Xeon).", "LAK single point with spin, and hyperfine couplings, in VASP (162 atoms): 4,160 s on 16 vCPUs (AMD EPYC).", "HSE06 single point with spin, and hyperfine couplings, in VASP (162 atoms): 3,572 s on 32 vCPUs (Intel Xeon)."]}